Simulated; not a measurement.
{"formula": "Ca3TaNb2N6", "space_group": "C2/m", "property": "electric field gradients and quadrupole couplings", "method": {"name": "r²SCAN", "program": "dft", "known_error": "In our tests on 74 crystals, 83 quadrupole couplings of various elements lay typically 10% from the measured ones, and within 25% four times in five, though small ones can be far off."}, "notes": ["The gradients are for atoms at rest. Vzz is the tensor's principal value of largest size. A coupling is the size of eQVzz/h, for the isotope's tabulated quadrupole moment Q (Stone, IAEA, INDC(NDS)-0833, 2021). A site's number counts its element's sites in the structure's order.", "Spin–orbit coupling is left out, which can move the gradients at and beside Ta. In our tests it moved some heavy elements' by next to nothing, and Bi's in Bi₂Se₃ by over half."], "structure": {"cell": {"a": 5.494, "b": 9.513, "c": 5.841, "beta": 108.28}, "sites": [["Ca", "2a", 0, 0, 0], ["Ca", "4g", 0, 0.3323, 0], ["Ta", "2d", 0, 0.5, 0.5], ["Nb", "4h", 0, 0.1664, 0.5], ["N", "4i", 0.243, 0, 0.7141], ["N", "8j", 0.2354, 0.3358, 0.7137]], "relaxed_in": "r²SCAN", "starting_structure": "a calculated one from the Alexandria database"}, "values": {"sites": {"Ca1": {"Vzz_1e21_V_per_m2": -2.83, "asymmetry": 0.09, "isotope": "43Ca", "quadrupole_coupling_size_MHz": 2.8, "highest_NQR_line_MHz": 0.599}, "Ca2": {"Vzz_1e21_V_per_m2": -2.79, "asymmetry": 0.03, "isotope": "43Ca", "quadrupole_coupling_size_MHz": 2.76, "highest_NQR_line_MHz": 0.591}, "Ta": {"Vzz_1e21_V_per_m2": -4.62, "asymmetry": 0.06, "isotope": "181Ta", "quadrupole_coupling_size_MHz": 354, "highest_NQR_line_MHz": 75.8}, "Nb": {"Vzz_1e21_V_per_m2": -2.24, "asymmetry": 0.02, "Vzz_axis": "at 57° to its shortest bond (to N)", "isotope": "93Nb", "quadrupole_coupling_size_MHz": 17.3, "highest_NQR_line_MHz": 2.89}, "N1": {"Vzz_1e21_V_per_m2": -0.63, "asymmetry": 0.44, "isotope": "14N", "quadrupole_coupling_size_MHz": 0.314, "highest_NQR_line_MHz": 0.269}, "N2": {"Vzz_1e21_V_per_m2": -0.61, "asymmetry": 0.5, "isotope": "14N", "quadrupole_coupling_size_MHz": 0.302, "highest_NQR_line_MHz": 0.264}}}, "ground_state": {"method": "r²SCAN", "program": "dft", "energy_above_hull_meV_per_atom": 28, "magnetic_order": "none"}, "notes_on_the_results": {"notes": ["By Löwdin's projections, Nb's d orbitals hold 3.61 electrons, and dxy + dx²−y² − (dxz + dyz)/2 − dz² is −0.15, with z along the axis of Vzz. These counts move charge from anions to cations, so they compare only between sites with like neighbours, and to about 0.03 electron. A positive imbalance makes Vzz more positive, but uneven p orbitals, which aren't counted, often outweigh it.", "At Ca1, Ca2, Ta, N1 and N2, a coarser mesh of k-points may change the gradient by up to a quarter, or by 0.04 × 10²¹ V/m² where it is small."]}, "run_times": {"this_property": ["r²SCAN single point with electric field gradients, 2 runs (12 atoms): 8 s (648 k-points) and 19 s (1,440 k-points) on 16 vCPUs (AMD EPYC).", "r²SCAN single point (12 atoms, 648 k-points): 14 s on 16 vCPUs (AMD EPYC).", "Together these used 11 vCPU-minutes."]}}